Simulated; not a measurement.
{"formula": "As2O5", "space_group": "P2_12_12_1", "property": "infrared spectrum", "method": {"name": "r²SCAN, from the harmonic vibrations at Γ and the Born charges", "program": "dft", "known_error": "In our tests of r²SCAN on 200 measured infrared and Raman lines of 41 crystals, half of the frequencies were within 1.6% and nine in ten within 7%, soft ones worst, but no intensity was compared with a measurement."}, "notes": ["By symmetry, the optical modes are 21A, seen in Raman spectra alone; and 20B1 + 20B2 + 20B3, seen in both Raman and infrared spectra.", "Only a few kinds of bond are examined in naming a mode's motion, so it may also stretch others.", "The lines are at their harmonic, transverse frequencies. Stability away from Γ wasn't calculated. Intensities are areas, averaged over directions and for a mole of the formula as it's written. A relative one has the largest as 100, and is null where symmetry forbids the line. Brackets give the direction of the field that is absorbed. Only the main shares of the kinetic energy are given.", "The remaining notes are on the crystal's structure and ground state.", "The gap in r²SCAN is typically 20 to 30% too narrow, by our tests."], "caution": "Some of these results are doubtful; see the notes after them.", "values": {"infrared_active_lines": 60, "strongest_line_cm-1": 789, "its_intensity_km_per_mol": 847, "total_intensity_km_per_mol": 5357, "highest_polar_longitudinal_frequency_cm-1": 968, "lines": [{"frequency_cm-1": 37, "symmetry": "A", "relative_intensity": null, "raman_active": true, "kinetic_energy": "O 61%, As 39%"}, {"frequency_cm-1": 63, "symmetry": "A", "relative_intensity": null, "raman_active": true, "kinetic_energy": "O 72%, As 28%"}, {"frequency_cm-1": 66, "symmetry": "B3 (∥ a)", "relative_intensity": 0, "raman_active": true, "kinetic_energy": "O 90%"}, {"frequency_cm-1": 120, "symmetry": "A", "relative_intensity": null, "raman_active": true, "kinetic_energy": "As 65%, O 35%"}, {"frequency_cm-1": 131, "symmetry": "B1 (∥ c)", "relative_intensity": 0, "raman_active": true, "kinetic_energy": "O 55%, As 45%"}, {"frequency_cm-1": 147, "symmetry": "B2 (∥ b)", "relative_intensity": 0, "raman_active": true, "kinetic_energy": "O 53%, As 47%"}, {"frequency_cm-1": 155, "symmetry": "B1 (∥ c)", "relative_intensity": 0, "raman_active": true, "kinetic_energy": "As 59%, O 41%"}, {"frequency_cm-1": 161, "symmetry": "B2 (∥ b)", "relative_intensity": 0, "raman_active": true, "kinetic_energy": "O 58%, As 42%"}, {"frequency_cm-1": 177, "symmetry": "B3 (∥ a)", "relative_intensity": 2, "raman_active": true, "kinetic_energy": "As 76%, O 24%"}, {"frequency_cm-1": 190, "symmetry": "B2 (∥ b)", "relative_intensity": 1, "raman_active": true, "kinetic_energy": "O 56%, As 44%"}, {"frequency_cm-1": 207, "symmetry": "B1 (∥ c)", "relative_intensity": 4, "raman_active": true, "kinetic_energy": "As 61%, O 39%"}, {"frequency_cm-1": 208, "symmetry": "A", "relative_intensity": null, "raman_active": true, "kinetic_energy": "As 78%, O 22%"}, {"frequency_cm-1": 217, "symmetry": "B2 (∥ b)", "relative_intensity": 3, "raman_active": true, "kinetic_energy": "As 64%, O 36%"}, {"frequency_cm-1": 219, "symmetry": "B3 (∥ a)", "relative_intensity": 0, "raman_active": true, "kinetic_energy": "O 63%, As 37%"}, {"frequency_cm-1": 226, "symmetry": "A", "relative_intensity": null, "raman_active": true, "kinetic_energy": "As 67%, O 33%"}, {"frequency_cm-1": 234, "symmetry": "B3 (∥ a)", "relative_intensity": 0, "raman_active": true, "kinetic_energy": "As 62%, O 38%"}, {"frequency_cm-1": 237, "symmetry": "A", "relative_intensity": null, "raman_active": true, "kinetic_energy": "O 51%, As 49%"}, {"frequency_cm-1": 238, "symmetry": "B1 (∥ c)", "relative_intensity": 3, "raman_active": true, "kinetic_energy": "O 67%, As 33%"}, {"frequency_cm-1": 243, "symmetry": "B3 (∥ a)", "relative_intensity": 1, "raman_active": true, "kinetic_energy": "O 86%"}, {"frequency_cm-1": 258, "symmetry": "A", "relative_intensity": null, "raman_active": true, "kinetic_energy": "O 89%"}, {"frequency_cm-1": 264, "symmetry": "B1 (∥ c)", "relative_intensity": 2, "raman_active": true, "kinetic_energy": "O 63%, As 37%"}, {"frequency_cm-1": 271, "symmetry": "B2 (∥ b)", "relative_intensity": 5, "raman_active": true, "kinetic_energy": "O 68%, As 32%"}, {"frequency_cm-1": 279, "symmetry": "B2 (∥ b)", "relative_intensity": 12, "raman_active": true, "kinetic_energy": "O 64%, As 36%"}, {"frequency_cm-1": 283, "symmetry": "B3 (∥ a)", "relative_intensity": 73, "raman_active": true, "kinetic_energy": "O 61%, As 39%"}, {"frequency_cm-1": 288, "symmetry": "B1 (∥ c)", "relative_intensity": 10, "raman_active": true, "kinetic_energy": "O 79%, As 21%"}, {"frequency_cm-1": 298, "symmetry": "A", "relative_intensity": null, "raman_active": true, "kinetic_energy": "O 72%, As 28%"}, {"frequency_cm-1": 301, "symmetry": "B1 (∥ c)", "relative_intensity": 26, "raman_active": true, "kinetic_energy": "O 80%, As 20%"}, {"frequency_cm-1": 310, "symmetry": "B3 (∥ a)", "relative_intensity": 0, "raman_active": true, "kinetic_energy": "O 52%, As 48%"}, {"frequency_cm-1": 316, "symmetry": "B3 (∥ a)", "relative_intensity": 15, "raman_active": true, "kinetic_energy": "As 54%, O 46%"}, {"frequency_cm-1": 322, "symmetry": "B2 (∥ b)", "relative_intensity": 12, "raman_active": true, "kinetic_energy": "O 77%, As 23%"}, {"frequency_cm-1": 338, "symmetry": "A", "relative_intensity": null, "raman_active": true, "kinetic_energy": "O 78%, As 22%"}, {"frequency_cm-1": 342, "symmetry": "B3 (∥ a)", "relative_intensity": 0, "raman_active": true, "kinetic_energy": "O 63%, As 37%"}, {"frequency_cm-1": 347, "symmetry": "B1 (∥ c)", "relative_intensity": 5, "raman_active": true, "kinetic_energy": "O 53%, As 47%"}, {"frequency_cm-1": 355, "symmetry": "B2 (∥ b)", "relative_intensity": 3, "raman_active": true, "kinetic_energy": "O 64%, As 36%"}, {"frequency_cm-1": 360, "symmetry": "A", "relative_intensity": null, "raman_active": true, "kinetic_energy": "O 59%, As 41%"}, {"frequency_cm-1": 371, "symmetry": "A", "relative_intensity": null, "raman_active": true, "kinetic_energy": "O 68%, As 32%"}, {"frequency_cm-1": 371, "symmetry": "B2 (∥ b)", "relative_intensity": 1, "raman_active": true, "kinetic_energy": "As 51%, O 49%"}, {"frequency_cm-1": 377, "symmetry": "B1 (∥ c)", "relative_intensity": 1, "raman_active": true, "kinetic_energy": "O 51%, As 49%"}, {"frequency_cm-1": 387, "symmetry": "B3 (∥ a)", "relative_intensity": 0, "raman_active": true, "kinetic_energy": "O 77%, As 23%"}, {"frequency_cm-1": 404, "symmetry": "B1 (∥ c)", "relative_intensity": 0, "raman_active": true, "kinetic_energy": "O 75%, As 25%"}, {"frequency_cm-1": 417, "symmetry": "B2 (∥ b)", "relative_intensity": 0, "raman_active": true, "kinetic_energy": "O 80%, As 20%"}, {"frequency_cm-1": 427, "symmetry": "A", "relative_intensity": null, "raman_active": true, "kinetic_energy": "O 89%"}, {"frequency_cm-1": 432, "symmetry": "B1 (∥ c)", "relative_intensity": 2, "raman_active": true, "kinetic_energy": "O 83%, As 17%"}, {"frequency_cm-1": 440, "symmetry": "B3 (∥ a)", "relative_intensity": 9, "raman_active": true, "kinetic_energy": "O 78%, As 22%"}, {"frequency_cm-1": 440, "symmetry": "B2 (∥ b)", "relative_intensity": 0, "raman_active": true, "kinetic_energy": "O 79%, As 21%"}, {"frequency_cm-1": 450, "symmetry": "B2 (∥ b)", "relative_intensity": 20, "raman_active": true, "kinetic_energy": "O 88%"}, {"frequency_cm-1": 455, "symmetry": "A", "relative_intensity": null, "raman_active": true, "kinetic_energy": "O 75%, As 25%", "motion": "stretches As–O"}, {"frequency_cm-1": 460, "symmetry": "B1 (∥ c)", "relative_intensity": 18, "raman_active": true, "kinetic_energy": "O 89%"}, {"frequency_cm-1": 476, "symmetry": "B3 (∥ a)", "relative_intensity": 0, "raman_active": true, "kinetic_energy": "O 96%"}, {"frequency_cm-1": 481, "symmetry": "A", "relative_intensity": null, "raman_active": true, "kinetic_energy": "O 92%"}, {"frequency_cm-1": 492, "symmetry": "B3 (∥ a)", "relative_intensity": 0, "raman_active": true, "kinetic_energy": "O 87%"}, {"frequency_cm-1": 519, "symmetry": "B2 (∥ b)", "relative_intensity": 6, "raman_active": true, "kinetic_energy": "O 72%, As 28%"}, {"frequency_cm-1": 525, "symmetry": "B1 (∥ c)", "relative_intensity": 5, "raman_active": true, "kinetic_energy": "O 68%, As 32%"}, {"frequency_cm-1": 558, "symmetry": "A", "relative_intensity": null, "raman_active": true, "kinetic_energy": "O 80%, As 20%"}, {"frequency_cm-1": 558, "symmetry": "B2 (∥ b)", "relative_intensity": 14, "raman_active": true, "kinetic_energy": "O 92%"}, {"frequency_cm-1": 558, "symmetry": "B3 (∥ a)", "relative_intensity": 0, "raman_active": true, "kinetic_energy": "O 83%, As 17%"}, {"frequency_cm-1": 562, "symmetry": "B1 (∥ c)", "relative_intensity": 2, "raman_active": true, "kinetic_energy": "O 95%"}, {"frequency_cm-1": 569, "symmetry": "A", "relative_intensity": null, "raman_active": true, "kinetic_energy": "O 72%, As 28%", "motion": "stretches As–O"}, {"frequency_cm-1": 572, "symmetry": "B2 (∥ b)", "relative_intensity": 23, "raman_active": true, "kinetic_energy": "O 78%, As 22%"}, {"frequency_cm-1": 577, "symmetry": "B1 (∥ c)", "relative_intensity": 23, "raman_active": true, "kinetic_energy": "O 76%, As 24%"}, {"frequency_cm-1": 620, "symmetry": "B3 (∥ a)", "relative_intensity": 7, "raman_active": true, "kinetic_energy": "O 74%, As 26%", "motion": "stretches As–O"}, {"frequency_cm-1": 693, "symmetry": "B3 (∥ a)", "relative_intensity": 0, "raman_active": true, "kinetic_energy": "O 91%", "motion": "stretches As–O"}, {"frequency_cm-1": 700, "symmetry": "A", "relative_intensity": null, "raman_active": true, "kinetic_energy": "O 95%", "motion": "stretches As–O"}, {"frequency_cm-1": 753, "symmetry": "B2 (∥ b)", "relative_intensity": 0, "raman_active": true, "kinetic_energy": "O 93%", "motion": "stretches As–O"}, {"frequency_cm-1": 754, "symmetry": "B1 (∥ c)", "relative_intensity": 1, "raman_active": true, "kinetic_energy": "O 94%", "motion": "stretches As–O"}, {"frequency_cm-1": 772, "symmetry": "A", "relative_intensity": null, "raman_active": true, "kinetic_energy": "O 83%, As 17%", "motion": "stretches As–O"}, {"frequency_cm-1": 782, "symmetry": "B3 (∥ a)", "relative_intensity": 87, "raman_active": true, "kinetic_energy": "O 85%", "motion": "stretches As–O"}, {"frequency_cm-1": 789, "symmetry": "B1 (∥ c)", "relative_intensity": 100, "raman_active": true, "kinetic_energy": "O 87%", "motion": "stretches As–O"}, {"frequency_cm-1": 801, "symmetry": "B2 (∥ b)", "relative_intensity": 87, "raman_active": true, "kinetic_energy": "O 88%", "motion": "stretches As–O"}, {"frequency_cm-1": 816, "symmetry": "A", "relative_intensity": null, "raman_active": true, "kinetic_energy": "O 88%", "motion": "stretches As–O"}, {"frequency_cm-1": 837, "symmetry": "B2 (∥ b)", "relative_intensity": 0, "raman_active": true, "kinetic_energy": "O 86%", "motion": "stretches As–O"}, {"frequency_cm-1": 839, "symmetry": "B1 (∥ c)", "relative_intensity": 1, "raman_active": true, "kinetic_energy": "O 86%", "motion": "stretches As–O"}, {"frequency_cm-1": 849, "symmetry": "A", "relative_intensity": null, "raman_active": true, "kinetic_energy": "O 88%", "motion": "stretches As–O"}, {"frequency_cm-1": 863, "symmetry": "B3 (∥ a)", "relative_intensity": 2, "raman_active": true, "kinetic_energy": "O 97%", "motion": "stretches As–O"}, {"frequency_cm-1": 881, "symmetry": "B3 (∥ a)", "relative_intensity": 34, "raman_active": true, "kinetic_energy": "O 88%", "motion": "stretches As–O"}, {"frequency_cm-1": 888, "symmetry": "B1 (∥ c)", "relative_intensity": 0, "raman_active": true, "kinetic_energy": "O 92%", "motion": "stretches As–O"}, {"frequency_cm-1": 895, "symmetry": "B2 (∥ b)", "relative_intensity": 0, "raman_active": true, "kinetic_energy": "O 92%", "motion": "stretches As–O"}, {"frequency_cm-1": 932, "symmetry": "A", "relative_intensity": null, "raman_active": true, "kinetic_energy": "O 99%", "motion": "stretches As–O"}, {"frequency_cm-1": 943, "symmetry": "B2 (∥ b)", "relative_intensity": 3, "raman_active": true, "kinetic_energy": "O 92%", "motion": "stretches As–O"}, {"frequency_cm-1": 945, "symmetry": "B1 (∥ c)", "relative_intensity": 2, "raman_active": true, "kinetic_energy": "O 93%", "motion": "stretches As–O"}, {"frequency_cm-1": 967, "symmetry": "B3 (∥ a)", "relative_intensity": 0, "raman_active": true, "kinetic_energy": "O 86%", "motion": "stretches As–O"}]}, "structure": {"cell": {"a": 4.643, "b": 8.49, "c": 8.692}, "sites": [["As", "4a", 0.1156, 0.0326, 0.284], ["As", "4a", 0.1221, 0.6528, 0.902], ["O", "4a", 0.0492, 0.0049, 0.4748], ["O", "4a", 0.0965, 0.3161, 0.5408], ["O", "4a", 0.1392, 0.1088, 0.7538], ["O", "4a", 0.1755, 0.52, 0.3306], ["O", "4a", 0.2109, 0.2233, 0.2525]], "relaxed_in": "r²SCAN", "starting_structure": "a measured one from the Crystallography Open Database"}, "ground_state": {"method": "r²SCAN", "program": "dft", "energy_above_hull_meV_per_atom": 0, "magnetic_order": "none"}, "notes_on_the_results": {"notes": ["The second strongest line, at 801 cm⁻¹, is 87% as strong as the strongest, so a small error could make them change places.", "The Born charges, as means over directions and each element's atoms, are 4.46 for As and −1.79 for O. A line's dipole needn't follow from the mean Born charges, since their principal values run from 2.73 to 5.57 for As and from −3.34 to −0.88 for O."]}, "run_times": {"this_property": ["r²SCAN DFPT Γ-point phonons, permittivity and Born charges with their ground state (28 atoms, 54 k-points, further k-points of its own for the field's response): 2.8 min on 16 vCPUs (AMD EPYC)."]}}